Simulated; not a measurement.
{"formula": "Lu(SeO3)Cl", "space_group": "Pnma", "property": "effective masses", "method": {"name": "r²SCAN without spin–orbit coupling or phonons, as the bare bands' conductivity masses, averaged over each edge's carriers at 300 K", "program": "The DFT code and BoltzTraP2 26.3.1"}, "notes": ["A carrier's mass is the harmonic mean over directions.", "The distance to the next band is the least at one k-point, among the states within 0.1 eV of the edge.", "r²SCAN puts lutetium's filled 4f level too high, so it may form the valence top here or mix into it, where a real crystal's doesn't.", "Coordinates of k are in the reciprocal axes of the conventional cell.", "The remaining notes are on the crystal's structure and ground state.", "The gap in r²SCAN is typically 20 to 30% too narrow, by our tests."], "caution": "Some of these results are doubtful; see the notes after them.", "values": {"electron_mass_mₑ": 3.9, "electron_masses_by_direction_mₑ": {"along b": 1.8, "along a": 8.3, "along c": 10}, "electron_density_of_states_mass_mₑ": 11, "effective_density_of_conduction_states_at_300_K_per_cm3": 9.3e+20, "conduction_bottom_at": "near k = (0, 0.26, 0.17)", "distance_to_the_next_conduction_band_eV": 0.0, "hole_mass_mₑ": 3.3, "hole_masses_by_direction_mₑ": {"along a": 2.2, "along c": 3.0, "along b": 7.8}, "hole_density_of_states_mass_mₑ": 6.8, "effective_density_of_valence_states_at_300_K_per_cm3": 4.5e+20, "valence_top_at": "zone-boundary point k = (0.5, 0, 0)", "distance_to_the_next_valence_band_eV": 0.0}, "structure": {"cell": {"a": 7.217, "b": 6.826, "c": 8.655}, "sites": [["Lu", "4c", 0.1006, 0.25, 0.0395], ["Se", "4c", 0.2103, 0.25, 0.6345], ["Cl", "4c", 0.4314, 0.25, 0.1863], ["O", "4c", 0.2514, 0.25, 0.8247], ["O", "8d", 0.139, 0.5716, 0.0696]], "relaxed_in": "r²SCAN", "starting_structure": "a calculated one from the Materials Project"}, "ground_state": {"method": "r²SCAN", "program": "dft", "energy_above_hull_meV_per_atom": 0, "magnetic_order": "none"}, "notes_on_the_results": {"notes": ["Two bands meet at the valence top, to within 5 meV.", "A check of the slopes at some points suggests that the interpolation makes the electrons about 8% too heavy."], "on_the_method": {"known_error": "We have no test on bands as narrow as its electrons' and holes', whose masses depend strongly on the functional, and whose real carriers often hop as small polarons."}}, "run_times": {"this_property": ["r²SCAN single point with band energies, 6 runs (24 atoms, 24 k-points): from 13 s (bands at 30 k-points) to 60 s (bands at 320 k-points) on 16 vCPUs, summing to 3.5 min.", "r²SCAN single point with band energies (24 atoms, 24 k-points, bands at 2 k-points): 22 s on 4 vCPUs (AMD EPYC).", "BoltzTraP2, band interpolation and Boltzmann transport (24 atoms, 12 bands, 674 irreducible k-points): 19 s on 4 vCPUs (AMD EPYC).", "Together these used 59 vCPU-minutes."]}}